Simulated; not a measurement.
{"formula": "Pa(SeO3)2F", "space_group": "C2/c", "property": "orbital make-up of the electronic states", "method": {"name": "r²SCAN, with Löwdin's projections of the states", "program": "our DFT code", "known_error": "In our tests on 61 crystals, our DFT code and VASP agreed within 0.05 eV on a centre and 1 point on a share nine times in ten, but another choice of orbitals often changes a share by 10 to 60% of itself, and typically moves a centre by 0.1 eV, or by 0.3 for an early metal's d and 0.7 for a metal's p."}, "notes": ["Our DFT code projects the states on free atoms' orbitals, made orthogonal by Löwdin's method, and our own script averages over energy, so counts and shares are approximate.", "A shell's centre is the mean energy of the middle 80% of its filled states, over all its element's atoms, and its marks are the means around their 10% and 90% points. Its count includes its share of the bonds, so a formally empty shell has one too.", "What a shell has below the lowest energy that is counted, as in the 2s bands of N, O and F, is left out, so its count can be short.", "Energies are from the valence-band top, and states are counted down to −12 eV. A shell may have gaps between its marks, so its centre is a mean and needn't be a level. Weight in a distant band can pull a mark far out, and the centre too.", "In reality the 5f states of Pa are much changed by spin–orbit coupling and by correlation, which are left out, so their figures are only a rough guide.", "The shares of the highest filled and the lowest empty state are means over any states that are degenerate with them. Those within 0.3 eV can differ, since a flatter band nearby can outweigh that state.", "The rest of the states lies in shells that aren't named, such as most elements' outer s, or in no orbital, as between the atoms. Most metals' empty p shells aren't projected on, so their neighbours' counts and shares take in part of that weight.", "The d shell of Pa is wide enough to take in part of the neighbours' states, so its weight in the filled states can be too high.", "These states are calculated without spin–orbit coupling, which would split Se 4p.", "The remaining notes are on the crystal's structure and ground state.", "Few compounds of Pa have been made, so a missing competing phase is likelier than usual.", "Where empty 5f levels set the gap, that in r²SCAN can be far narrower than a hybrid functional's, and we haven't tested it against measurement.", "With spin–orbit coupling a gap in r²SCAN is usually too narrow, so it needn't be nearer the real one than the gap without."], "structure": {"cell": {"a": 11.95, "b": 7.071, "c": 8.765, "beta": 117.87}, "sites": [["Pa", "4e", 0, 0.2356, 0.25], ["Se", "8f", 0.1823, 0.3043, 0.7398], ["O", "8f", 0.0923, 0.2429, 0.5251], ["O", "8f", 0.1142, 0.4851, 0.2406], ["O", "8f", 0.1861, 0.1171, 0.2649], ["F", "4e", 0, 0.9342, 0.25]], "relaxed_in": "r²SCAN", "starting_structure": "a calculated one from the Alexandria database"}, "values": {"filled_shells": {"Pa 6d": {"electrons_per_atom": 1.6, "centre_eV": -3.77, "lower_mark_eV": -7.6, "upper_mark_eV": -1.5}, "Pa 5f": {"electrons_per_atom": 1.4, "centre_eV": -2.4, "lower_mark_eV": -5.2, "upper_mark_eV": -0.7}, "Se 4p": {"electrons_per_atom": 2.0, "centre_eV": -4.65, "lower_mark_eV": -6.4, "upper_mark_eV": -1.1}, "O 2p": {"electrons_per_atom": 4.7, "centre_eV": -2.44, "lower_mark_eV": -5.9, "upper_mark_eV": -0.6}, "F 2p": {"electrons_per_atom": 5.4, "centre_eV": -2.89, "lower_mark_eV": -4.1, "upper_mark_eV": -1.6}}, "shares_within_0.3_eV_of_the_valence_band_top_percent": {"O 2p": 76, "Se 4p": 8, "Pa 5f": 3, "F 2p": 2, "Pa 6d": 1, "the rest": 10}, "shares_within_0.3_eV_of_the_conduction_band_bottom_percent": {"Pa 5f": 92, "O 2p": 3, "Se 4p": 2, "F 2p": 1, "the rest": 2}, "shares_of_the_highest_filled_state_percent": {"O 2p": 69, "Se 4p": 10, "F 2p": 5, "Pa 5f": 3, "the rest": 12}, "shares_of_the_lowest_empty_state_percent": {"Pa 5f": 92, "Se 4p": 3, "O 2p": 2, "the rest": 3}}, "ground_state": {"method": "r²SCAN", "program": "our DFT code", "energy_above_hull_meV_per_atom": 0, "magnetic_order": "none"}, "run_times": {"this_property": ["Our DFT code, r²SCAN single point with density of states (20 atoms, 5×5×5 k-mesh, 10×10×10 k-mesh for the density of states): 48 s on 16 vCPUs (AMD EPYC)."]}}